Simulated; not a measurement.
{"formula": "Cs3U2Ge2O11", "space_group": "P2_1/c", "property": "effective masses", "method": {"name": "r²SCAN+U without spin–orbit coupling or phonons, as the bare bands' conductivity masses, averaged over each edge's carriers at 300 K", "program": "The DFT code and BoltzTraP2 26.3.1"}, "notes": ["A carrier's mass is the harmonic mean over directions.", "The distance to the next band is the least at one k-point, among the states within 0.1 eV of the edge.", "A density-of-states mass is that of one band with both spins which would hold as many carriers.", "The moments are held in their order, which a real crystal may have lost at 300 K. Another order, even of nearly the same energy, can halve or double a heavy mass.", "Values are capped at 50 mₑ. A heavier mass is only rough, and the interpolation's noise can make it far too light.", "These masses can depend strongly on the U, and with the same U two codes differed by a quarter in one of our tests. Real carriers in such a crystal may hop as small polarons, which are left out.", "In reality an actinide's 5f bands are much changed by spin–orbit coupling and by correlation, which are left out, so the figures for any edge that is made of them are only a rough guide.", "Coordinates of k are in the reciprocal axes of the conventional cell.", "The remaining notes are on the crystal's structure and ground state.", "The ground state's moments on uranium are the spins alone, without the orbital moments that spin–orbit coupling brings. The real moments on uranium, and their order, may be quite different, or they may vanish.", "In our tests on UO₂, CeO₂ and CeF₃, the gap in r²SCAN+U was about 1 to 3 eV too narrow (against the measured gaps in Chen and Kaltsoyannis, J. Phys. Chem. C 126, 11426, 2022; Lukens et al., Chemical Science, 2023; and Itoh et al., Journal of Luminescence, 2009).", "With spin–orbit coupling a gap in r²SCAN+U is usually too narrow, so it needn't be nearer the real one than the gap without.", "r²SCAN+U can choose the wrong magnetic order, or give one to a crystal that really has none."], "caution": "Some of these results are doubtful; see the notes after them.", "structure": {"cell": {"a": 7.136, "b": 12.644, "c": 15.878, "beta": 104.98}, "sites": [["Cs", "4e", 0.0057, 0.1724, 0.4252], ["Cs", "4e", 0.4438, 0.6482, 0.3317], ["Cs", "4e", 0.486, 0.1544, 0.9094], ["U", "2a", 0, 0, 0], ["U", "2d", 0.5, 0, 0.5], ["U", "4e", 0.1511, 0.5561, 0.7591], ["Ge", "4e", 0.0493, 0.2072, 0.1618], ["Ge", "4e", 0.3025, 0.0788, 0.6744], ["O", "4e", 0.0775, 0.5859, 0.6266], ["O", "4e", 0.0854, 0.645, 0.4331], ["O", "4e", 0.0929, 0.7242, 0.782], ["O", "4e", 0.1607, 0.031, 0.7412], ["O", "4e", 0.1897, 0.1143, 0.2325], ["O", "4e", 0.2072, 0.2022, 0.6281], ["O", "4e", 0.2359, 0.5242, 0.8877], ["O", "4e", 0.2545, 0.0458, 0.0205], ["O", "4e", 0.3064, 0.5101, 0.0914], ["O", "4e", 0.4591, 0.5999, 0.7626], ["O", "4e", 0.461, 0.1438, 0.4936]], "relaxed_in": "r²SCAN+U (U = 1 eV on uranium)", "starting_structure": "a calculated one from the Materials Project"}, "values": {"electron_mass_mₑ": "over 50", "electron_masses_by_direction_mₑ": {"at 2° from a": "over 50", "across that direction": "over 50"}, "electron_density_of_states_mass_mₑ": 20, "effective_density_of_conduction_states_at_300_K_per_cm3": 2.3e+21, "conduction_bottom_at": "zone-boundary point k = (0.5, 0, 0)", "distance_to_the_next_conduction_band_of_its_spin_eV": 0.0, "distance_to_the_conduction_bottom_of_the_other_spin_eV": 0.01, "hole_mass_mₑ": "over 50", "hole_masses_by_direction_mₑ": {"along b": "over 50", "at 17° from c": "over 50", "at 17° from the normal to the bc plane": "over 50"}, "hole_density_of_states_mass_mₑ": 22, "effective_density_of_valence_states_at_300_K_per_cm3": 2.7e+21, "valence_top_at": "zone-boundary point k = (0.5, 0, 0)", "distance_to_the_next_valence_band_of_its_spin_eV": 0.0, "distance_to_the_valence_top_of_the_other_spin_eV": 1.13}, "ground_state": {"method": "r²SCAN+U", "program": "dft", "energy_above_hull_meV_per_atom": 0, "magnetic_order": "ferromagnetic", "kind_of_order_is_decided_in_this_method": false}, "notes_on_the_results": {"notes": ["Electrons, whose edge lies at the zone-boundary point k = (0.5, 0, 0): 7600 mₑ at 2° from a and over 100000 across that direction, with a harmonic mean of 21000. Their density-of-states mass, that of one band with both spins which would hold as many carriers as all their valleys do, is 20.5 mₑ. Two bands of one spin meet at the edge, to within 5 meV. The other spin's edge lies about 0.01 eV higher.", "Holes, whose edge lies at the zone-boundary point k = (0.5, 0, 0): 20000 mₑ along b, 24000 at 17° from c and 41000 at 17° from the normal to the bc plane, with a harmonic mean of 26000. Their density-of-states mass, that of one band with both spins which would hold as many carriers as all their valleys do, is 22.4 mₑ. Four bands of one spin meet at the edge, to within 5 meV. The other spin's edge lies about 1.13 eV lower.", "The gap of these bands, 1.64 eV, is well under HSE06's, 3.10, so their edges may be other states than the real ones, or have other shapes.", "The interpolation failed our checks on a uniform k-mesh of 40 points, so these masses are from one of 108, with any finer points near the band edges.", "The remaining notes are on the crystal's structure and ground state.", "The magnetic order is undecided, since the lowest states are too close to rank with confidence.", "The ground state's band edges weren't searched for again with spin–orbit coupling, so its gap with that may be too wide."], "on_the_method": {"known_error": "We have no test on magnets or on bands as narrow as its electrons' and holes', whose masses depend strongly on the functional and the U, and whose real carriers often hop as small polarons."}}, "run_times": {"this_property": ["r²SCAN+U single point with band energies, 4 runs (72 atoms, 36 k-points, spin-polarised): from 6.2 min (bands at 17 k-points) to 8.1 min (bands at 38 k-points) on 32 vCPUs (Intel Xeon), summing to 29 min.", "r²SCAN+U single point with band energies, 8 runs (72 atoms, 36 k-points, bands at 160 k-points, spin-polarised): 39 to 57 min each on 16 vCPUs (Intel Xeon), summing to 6.1 h.", "BoltzTraP2, band interpolation and Boltzmann transport, 2 runs (72 atoms, 28 bands): 4 s (17 irreducible k-points) and 5 s (38 irreducible k-points) on 4 vCPUs.", "Together these used 113 vCPU-hours."]}}